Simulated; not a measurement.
{"formula": "CoFeSe4", "space_group": "P2/m", "property": "magnetic ground state among collinear orders", "method": {"name": "r²SCAN+rVV10", "program": "dft", "known_error": "On metals of V to Ni other than oxides and halides in our tests, it told rightly whether a magnet has a net moment or is an antiferromagnet in 82 of 96, made strong magnets' net moments 14% too large on average, and gave moments to 13 of 22 that have no magnetic order. Its competing phases and elements may have used any of our builds. Put on one zero, their energies agreed within 0.13 meV per atom in nine of ten, but about one magnetic run in fifty ended in another state."}, "notes": ["The moments are spins alone, and a site's is that within a sphere whose radius is about 0.4 of its atom's shortest bond.", "Plain r²SCAN's moments in the antiferromagnetic metals that we tested were about right where the measured ones are large, but 1 to 2 μB too high where those are about 2 μB or less. Plain r²SCAN also gives moments, small or large, to many metals that have no magnetic order.", "Without a U, r²SCAN+rVV10 can turn an insulating sulfide or selenide with moments into a metal, as r²SCAN did GaV₄S₈ in our tests, though most such metals had no gap in HSE06 either."], "caution": "Some of these results are doubtful; see the notes after them.", "values": {"magnetic_order": "antiferromagnetic", "kind_of_order_is_decided_in_this_method": true, "net_moment_μB_per_formula_unit": 0.0, "site_moments_μB": {"Fe": [2.42, -2.42]}, "list_of_orders": [{"order": "spins opposed in all of the Fe–Fe pairs at 3.49 Å, all at 5.25 Å and all at 6.08 Å", "energy_meV_per_magnetic_atom": -13.9}, {"order": "spins opposed in all of the Fe–Fe pairs at 3.49 Å, all at 5.25 Å and none at 6.08 Å", "energy_meV_per_magnetic_atom": -13.6}, {"order": "the ground state's order (spins opposed in all of the Fe–Fe pairs at 3.49 Å, all at 5.25 Å and half at 6.08 Å)", "energy_meV_per_magnetic_atom": -13.5}, {"order": "spins opposed in all of the Fe–Fe pairs at 3.49 Å, none at 5.25 Å and none at 6.08 Å", "energy_meV_per_magnetic_atom": -11.1}, {"order": "parallel spins", "energy_meV_per_magnetic_atom": 0}]}, "structure": {"cell": {"a": 5.214, "b": 3.51, "c": 6.085, "beta": 90.29}, "sites": [["Co", "1a", 0, 0, 0], ["Fe", "1f", 0, 0.5, 0.5], ["Se", "2m", 0.2462, 0, 0.3279], ["Se", "2n", 0.2431, 0.5, 0.8412]], "relaxed_in": "r²SCAN+rVV10", "starting_structure": "a calculated one from the Alexandria database"}, "ground_state": {"method": "r²SCAN+rVV10", "program": "dft", "energy_above_hull_meV_per_atom": 69}, "notes_on_the_results": {"notes": ["By their coarse meshes of k-points, the list's energies can be several meV off.", "Spins are opposed in all of the Fe–Fe pairs at 3.51 Å.", "This is the lowest state found from 21 collinear starts. The list's distances and energies, per Fe, are from rougher runs with fewer k-points, on the structure relaxed from parallel spins. With the two compared states relaxed and with the full k-points, this state lies 17.3 meV per Fe below parallel spins. The order that is lowest in the list has no final run to set against this one, so the pattern of the opposed spins is in doubt. The list leaves out further states, from −8.1 up.", "In its magnetic order, a distortion shifts atoms by up to 0.02 Å, which is averaged out in the structure that is given."]}}